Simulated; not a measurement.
{"formula": "Ca4Cu2Ga3", "space_group": "C2/m", "property": "orbital make-up of the electronic states", "method": {"name": "r²SCAN, with Löwdin's projections of the states", "program": "our DFT code", "known_error": "In our tests on 61 crystals, our DFT code and VASP agreed within 0.05 eV on a centre and 1 point on a share nine times in ten, but another choice of orbitals often changes a share by 10 to 60% of itself, and typically moves a centre by 0.1 eV, or by 0.3 for an early metal's d and 0.7 for a metal's p."}, "notes": ["Our DFT code projects the states on free atoms' orbitals, made orthogonal by Löwdin's method, and our own script averages over energy, so counts and shares are approximate.", "A shell's centre is the mean energy of the middle 80% of its filled states, over all its element's atoms, and its marks are the means around their 10% and 90% points. Its count includes its share of the bonds, so a formally empty shell has one too.", "Energies are from the Fermi level, and states are counted down to −12 eV, or −17 for Ga 4s and Ga 4p. A shell may have gaps between its marks, so its centre is a mean and needn't be a level. Weight in a distant band can pull a mark far out, and the centre too.", "Densities of states are of both spins, and are converged to about 5%, except beside narrow peaks and in dips. Those at the Fermi level are averaged over about 0.1 eV, so beside a steep edge they take in its tail.", "The rest of the states lies in shells that aren't named, such as most elements' outer s, or in no orbital, as between the atoms. Most metals' empty p shells aren't projected on, so their neighbours' counts and shares take in part of that weight.", "The empty d shell of Ca is projected on for the shares, and not for the counts.", "The d shell of Ca is wide enough to take in part of the neighbours' states, so its weight at the Fermi level can be too high."], "structure": {"cell": {"a": 15.345, "b": 4.036, "c": 7.165, "beta": 108.24}, "sites": [["Ca", "4i", 0.2333, 0, 0.1867], ["Ca", "4i", 0.4221, 0, 0.6196], ["Cu", "4i", 0.4118, 0, 0.0487], ["Ga", "2a", 0, 0, 0], ["Ga", "4i", 0.0963, 0, 0.7428]], "relaxed_in": "r²SCAN", "starting_structure": "a calculated one from the Alexandria database"}, "values": {"filled_shells": {"Cu 3d": {"electrons_per_atom": 9.7, "centre_eV": -3.39, "lower_mark_eV": -3.9, "upper_mark_eV": -2.7}, "Ga 4s": {"electrons_per_atom": 1.5, "centre_eV": -6.14, "lower_mark_eV": -8.7, "upper_mark_eV": -1.9}, "Ga 4p": {"electrons_per_atom": 3.0, "centre_eV": -2.26, "lower_mark_eV": -5.7, "upper_mark_eV": -0.4}}, "states_at_the_fermi_level_per_eV_per_atom": 0.51, "mean_states_per_eV_per_atom_in_ranges_from_the_fermi_level": {"−1.5 to 0 eV": 0.49, "−0.3 to 0 eV": 0.52, "0 to 0.3 eV": 0.6, "0 to 1.5 eV": 0.59}, "shares_at_the_fermi_level_percent": {"Ca 3d": 42, "Ga 4p": 33, "Cu 3d": 5, "Ga 4s": 3, "the rest": 17}, "states_at_the_fermi_level_per_eV_per_atom_of_its_element": {"Ca 3d": 0.48, "Cu 3d": 0.11, "Ga 4s": 0.045, "Ga 4p": 0.5}}, "ground_state": {"method": "r²SCAN", "program": "our DFT code", "energy_above_hull_meV_per_atom": 97, "magnetic_order": "none"}, "notes_on_the_results": {"notes": ["Within 1.5 eV of the Fermi level the density of states, per eV and atom and averaged over about 0.1 eV, is highest (0.72) at +0.35 eV. Within 1.5 eV of the Fermi level it is lowest (0.43) at −1.30 eV."]}, "run_times": {"this_property": ["Our DFT code, r²SCAN single point with density of states, 2 runs (9 atoms, 405 k-points, 2,890-point k-mesh for the density of states): 55 to 56 s each on 16 vCPUs (AMD EPYC).", "Of these, the runs added for the analysis of the shells (methods run: r²SCAN) used 15 vCPU-minutes.", "Of these, the runs added for the analysis of the Fermi level (methods run: r²SCAN) used 15 vCPU-minutes.", "A calculation may also rest on runs that weren't added for it."]}}